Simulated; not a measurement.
{"formula": "BaNi2Si", "space_group": "Pmmn", "property": "Bader charges", "method": {"name": "r²SCAN, with Bader's analysis of the density", "program": "our DFT code", "known_error": "In our tests on over 100 crystals, our DFT code's and VASP's mean charges of an element differed by 0.01 e in the median, and by about 0.3 e at most, in perchlorates, where our DFT code's match a calculation with all the electrons."}, "notes": ["A Bader charge is not an oxidation state: in a salt it's usually smaller, and in an alloy it also counts how the atoms share the space.", "Our own script averages the atoms' charges, and gives any maximum of the density on a bond between two like atoms of a non-metal or metalloid to those atoms.", "Electrons between the atoms, as in an electride, count as an atom's unless the density has a maximum there."], "structure": {"origin_choice": 2, "cell": {"a": 4.029, "b": 6.491, "c": 6.04}, "sites": [["Ba", "2a", 0.25, 0.25, 0.1211], ["Ni", "4e", 0.25, 0.0647, 0.5945], ["Si", "2b", 0.25, 0.75, 0.4062]], "relaxed_in": "r²SCAN", "starting_structure": "a calculated one from the Open Quantum Materials Database"}, "values": {"mean_charges_e": {"Ba": 1.17, "Ni": -0.51, "Si": -0.15}, "mean_basin_volumes_Å3": {"Ba": 28.0, "Ni": 16.1, "Si": 18.8}}, "ground_state": {"method": "r²SCAN", "program": "our DFT code", "energy_above_hull_meV_per_atom": 0, "magnetic_order": "none"}, "run_times": {"this_property": ["Our DFT code, r²SCAN single point with Bader charges (8 atoms, 540 k-points): 53 s on 4 vCPUs (AMD EPYC)."]}}